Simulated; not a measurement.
{"formula": "Zr4GaSb", "space_group": "P4/mcc", "property": "orbital make-up of the electronic states", "method": {"name": "r²SCAN, with Löwdin's projections of the states", "program": "our DFT code", "known_error": "In our tests on 61 crystals, our DFT code and VASP agreed within 0.05 eV on a centre and 1 point on a share nine times in ten, but another choice of orbitals often changes a share by 10 to 60% of itself, and typically moves a centre by 0.1 eV, or by 0.3 for an early metal's d and 0.7 for a metal's p."}, "notes": ["Our DFT code projects the states on free atoms' orbitals, made orthogonal by Löwdin's method, and our own script averages over energy, so counts and shares are approximate.", "A shell's centre is the mean energy of the middle 80% of its filled states, over all its element's atoms, and its marks are the means around their 10% and 90% points. Its count includes its share of the bonds, so a formally empty shell has one too.", "Energies are from the Fermi level, and states are counted down to −17 eV. A shell may have gaps between its marks, so its centre is a mean and needn't be a level. Weight in a distant band can pull a mark far out, and the centre too.", "Densities of states are of both spins, and are converged to about 5%, except beside narrow peaks and in dips. Those at the Fermi level are averaged over about 0.1 eV, so beside a steep edge they take in its tail.", "The rest of the states lies in shells that aren't named, such as most elements' outer s, or in no orbital, as between the atoms. Most metals' empty p shells aren't projected on, so their neighbours' counts and shares take in part of that weight.", "These states are calculated without spin–orbit coupling, which would split Sb 5p."], "structure": {"cell": {"a": 6.777, "c": 5.635}, "sites": [["Zr", "8m", 0.1445, 0.3386, 0], ["Ga", "2a", 0, 0, 0.25], ["Sb", "2c", 0.5, 0.5, 0.25]], "relaxed_in": "r²SCAN", "starting_structure": "a calculated one from the Alexandria database"}, "values": {"filled_shells": {"Zr 4d": {"electrons_per_atom": 3.1, "centre_eV": -1.33, "lower_mark_eV": -4.2, "upper_mark_eV": -0.4}, "Ga 4s": {"electrons_per_atom": 1.1, "centre_eV": -6.44, "lower_mark_eV": -7.9, "upper_mark_eV": -3.3}, "Ga 4p": {"electrons_per_atom": 2.5, "centre_eV": -2.07, "lower_mark_eV": -5.2, "upper_mark_eV": -0.6}, "Sb 5s": {"electrons_per_atom": 1.5, "centre_eV": -10.5, "lower_mark_eV": -12.3, "upper_mark_eV": -5.5}, "Sb 5p": {"electrons_per_atom": 3.5, "centre_eV": -3.97, "lower_mark_eV": -7.1, "upper_mark_eV": -1.8}}, "states_at_the_fermi_level_per_eV_per_atom": 0.51, "mean_states_per_eV_per_atom_in_ranges_from_the_fermi_level": {"−1.5 to 0 eV": 1.15, "−0.3 to 0 eV": 0.71, "0 to 0.3 eV": 0.4, "0 to 1.5 eV": 0.6}, "shares_at_the_fermi_level_percent": {"Zr 4d": 80, "Ga 4p": 7, "Sb 5p": 3, "Sb 5s": 1, "the rest": 10}, "states_at_the_fermi_level_per_eV_per_atom_of_its_element": {"Zr 4d": 0.61, "Ga 4s": 0.008, "Ga 4p": 0.21, "Sb 5s": 0.016, "Sb 5p": 0.079}}, "ground_state": {"method": "r²SCAN", "program": "our DFT code", "energy_above_hull_meV_per_atom": 81, "magnetic_order": "none"}, "notes_on_the_results": {"notes": ["Within 1.5 eV of the Fermi level the density of states, per eV and atom and averaged over about 0.1 eV, is highest (1.66) at −0.75 eV. It stays above half of that from −1.38 to −0.23 eV. Within 1.5 eV of the Fermi level it is lowest (0.34) at +0.25 eV."]}, "run_times": {"this_property": ["Our DFT code, r²SCAN single point with density of states (12 atoms, 252 k-points, 1,200-point k-mesh for the density of states): 45 s on 16 vCPUs (Intel Xeon)."]}}